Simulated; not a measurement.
{"formula": "ScPd8Al2", "space_group": "Immm", "property": "orbital make-up of the electronic states", "method": {"name": "r²SCAN, with Löwdin's projections of the states", "program": "our DFT code", "known_error": "In our tests on 61 crystals, our DFT code and VASP agreed within 0.05 eV on a centre and 1 point on a share nine times in ten, but another choice of orbitals often changes a share by 10 to 60% of itself, and typically moves a centre by 0.1 eV, or by 0.3 for an early metal's d and 0.7 for a metal's p."}, "notes": ["Our DFT code projects the states on free atoms' orbitals, made orthogonal by Löwdin's method, and our own script averages over energy, so counts and shares are approximate.", "A shell's centre is the mean energy of the middle 80% of its filled states, over all its element's atoms, and its marks are the means around their 10% and 90% points. Its count includes its share of the bonds, so a formally empty shell has one too.", "Energies are from the Fermi level, and states are counted down to −12 eV, or −17 for Sc 3d and Al 3p. A shell may have gaps between its marks, so its centre is a mean and needn't be a level. Weight in a distant band can pull a mark far out, and the centre too.", "Densities of states are of both spins, and are converged to about 5%, except beside narrow peaks and in dips. Those at the Fermi level are averaged over about 0.1 eV, so beside a steep edge they take in its tail.", "The rest of the states lies in shells that aren't named, such as most elements' outer s, or in no orbital, as between the atoms. Most metals' empty p shells aren't projected on, so their neighbours' counts and shares take in part of that weight.", "The d shell of Sc is wide enough to take in part of the neighbours' states, so its weight in the filled states and at the Fermi level can be too high."], "structure": {"cell": {"a": 4.039, "b": 6.91, "c": 12.083}, "sites": [["Sc", "2a", 0, 0, 0], ["Pd", "4h", 0, 0.1951, 0.5], ["Pd", "4j", 0.5, 0, 0.1477], ["Pd", "8l", 0, 0.282, 0.1642], ["Al", "4i", 0, 0, 0.31]], "relaxed_in": "r²SCAN", "starting_structure": "a calculated one from the Alexandria database"}, "values": {"filled_shells": {"Sc 3d": {"electrons_per_atom": 1.7, "centre_eV": -2.76, "lower_mark_eV": -4.8, "upper_mark_eV": -0.7}, "Pd 4d": {"electrons_per_atom": 9.4, "centre_eV": -2.94, "lower_mark_eV": -4.8, "upper_mark_eV": -1.2}, "Al 3p": {"electrons_per_atom": 2.0, "centre_eV": -3.65, "lower_mark_eV": -5.6, "upper_mark_eV": -0.7}}, "states_at_the_fermi_level_per_eV_per_atom": 0.31, "mean_states_per_eV_per_atom_in_ranges_from_the_fermi_level": {"−1.5 to 0 eV": 0.84, "−0.3 to 0 eV": 0.28, "0 to 0.3 eV": 0.32, "0 to 1.5 eV": 0.32}, "shares_at_the_fermi_level_percent": {"Pd 4d": 41, "Al 3p": 19, "Sc 3d": 9, "the rest": 30}, "states_at_the_fermi_level_per_eV_per_atom_of_its_element": {"Sc 3d": 0.32, "Pd 4d": 0.18, "Al 3p": 0.33}}, "ground_state": {"method": "r²SCAN", "program": "our DFT code", "energy_above_hull_meV_per_atom": 53, "magnetic_order": "none"}, "notes_on_the_results": {"notes": ["Within 1.5 eV of the Fermi level the density of states, per eV and atom and averaged over about 0.1 eV, is highest (1.59) at the lower end of that range. Within 1.5 eV of the Fermi level it is lowest (0.26) at +0.70 eV."]}, "run_times": {"this_property": ["Our DFT code, r²SCAN single point with density of states (11 atoms, 9×9×9 k-mesh, 17×17×17 k-mesh for the density of states): 42 s on 16 vCPUs (AMD EPYC)."]}}